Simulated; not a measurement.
{"formula": "Mn2Al3", "space_group": "P4_132", "property": "surface energy and work function", "of": {"face": "(1 1 1)", "terminations": ["3 Al, with 3 Mn at 0.58 Å beneath it as cut", "3 Al, with 3 Al at 0.58 Å and 3 Mn at 1.16 Å beneath it as cut"]}, "method": {"name": "r²SCAN on a slab", "program": "dft", "known_error": "In our r²SCAN tests on four faces of Fe and Ni, work functions were 0.25 to 1.0 eV too low, and Fe's mean surface energy matched measurement; other magnets' are untested."}, "notes": ["The slab was started in the crystal's magnetic order, and no other was tried at the face.", "The surface stress is rough: in our test on one face of a metal, it went from 0.8 to 1.9 N/m with the mesh and the thickness.", "The moments are sizes, for each element's outermost atoms, however deep those lie. Each is within a sphere whose radius is about 0.4 of its atom's shortest bond, so a change in that bond at the face changes the value by that alone.", "The slab's two sides differ, so its energy and stress are their means, and any pair of numbers is in the order of the terminations.", "The slab is bare and stoichiometric. A learned potential (PET-OMat) chose its cut and starting positions, from which r²SCAN relaxed it, with its middle held. A reconstruction may have been missed, and no other thickness was tried.", "The remaining notes are on the crystal's structure and ground state.", "r²SCAN can give a metal moments that are too large, or that the real one lacks, and can choose the wrong order."], "caution": "The crystal's structure or ground state is in some doubt; see the notes after the results.", "structure": {"cell": {"a": 6.538}, "sites": [["Mn", "8c", 0.0638, 0.0638, 0.0638], ["Al", "12d", 0.125, 0.2011, 0.4511]], "relaxed_in": "r²SCAN", "starting_structure": "a calculated one from the Materials Project", "slab": {"atoms": 120, "thickness_A": 11.3, "surface_cell": {"a": 9.31, "b": 15.99, "gamma": 90.0}}}, "values": {"mean_surface_energy_J_per_m2": 1.51, "work_function_eV": [4.14, 4.47], "mean_tensile_surface_stress_averaged_over_directions_N_per_m": 0.9, "outer_atoms_move_out_from_slab_middle_A": [{"Al": -0.08}, {"Al": -0.11}], "moment_within_spheres_of_topmost_atoms_μB": [{"Mn": 3.51}, {"Mn": 3.45}], "their_moment_within_spheres_in_the_crystal_μB": [{"Mn": 2.65}, {"Mn": 2.65}]}, "ground_state": {"method": "r²SCAN", "program": "dft", "energy_above_hull_meV_per_atom": 92, "magnetic_order": "antiferromagnetic"}, "notes_on_the_results": {"notes": ["The cut breaks 36.3 Mn–Al (2.65 to 2.81 Å), 16.1 Al–Al (2.71 to 2.76 Å) and 4.0 Mn–Mn (2.41 to 2.45 Å) bonds per nm², for the two new faces together.", "Another cut of this face gives 1.5 J/m².", "The remaining notes are on the crystal's structure and ground state.", "In its magnetic order, a distortion strains the crystal by up to 0.9% and shifts atoms by up to 0.04 Å, which is averaged out in the structure that is given."]}, "run_times": {"this_property": ["The learned potential PET-OMat, first guess at the structure, which DFT may not use (40 atoms): 10 s on 4 vCPUs (AMD EPYC).", "The learned potential PET-OMat, screening and relaxations of candidate slabs, 5 runs: from 8 s (at most 96 atoms) to 2.2 min (at most 179 atoms, 4 faces) on 16 vCPUs (Intel Xeon), summing to 5.6 min.", "r²SCAN relaxation in a fixed cell, 5 runs (spin-polarised, cell with vacuum): from 39 min (80 atoms, 16 k-points, 6 steps) to 4.3 h (120 atoms, 12 k-points, 7 steps) on 16 vCPUs, summing to 10 h.", "r²SCAN relaxation in a fixed cell (120 atoms, 12 k-points, spin-polarised, cell with vacuum, 6 steps): 64 min on 32 vCPUs (AMD EPYC).", "r²SCAN single point, 5 runs (spin-polarised, cell with vacuum): from 16 min (80 atoms, 36 k-points) to 84 min (120 atoms, 24 k-points) on 32 vCPUs (AMD EPYC), summing to 3.0 h.", "r²SCAN single point, 4 runs (spin-polarised): from 3.1 min (40 atoms, 360 k-points) to 60 min (80 atoms, 54 k-points, cell with vacuum) on 16 vCPUs (AMD EPYC), summing to 76 min.", "Together these used 317 vCPU-hours.", "These runs were for 6 cuts of its faces together."]}}